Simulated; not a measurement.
{"formula": "BaRh2Si9", "space_group": "C2/c", "property": "surface energy and band edges", "of": {"face": "(0 0 1)", "termination": "Si, with 2 Si at 0.85 Å beneath it as cut"}, "method": {"name": "r²SCAN on a slab, with HSE06 for the band edges that are marked so", "program": "dft", "known_error": "In our tests on ten faces, ionisation energies were on average 0.4 eV off in HSE06 and 0.8 in r²SCAN, and up to 1.1 and 1.7 too low (MgO), and seven faces' affinities 0.3 and 0.4 eV off on average, and up to 0.9 and 1.2; the surface energy is untested."}, "notes": ["The cut isn't flat, but goes round some atoms.", "The slab is bare and stoichiometric. A learned potential (PET-OMat) chose its cut and starting positions, from which r²SCAN relaxed it, with its middle held. A reconstruction may have been missed.", "The remaining notes are on the crystal's structure and ground state.", "In an intermetallic compound, boride, carbide or silicide of a transition metal, the gap in r²SCAN can be too wide as well as too narrow."], "structure": {"cell": {"a": 6.235, "b": 21.366, "c": 6.249, "beta": 90.36}, "sites": [["Ba", "4e", 0, 0.1869, 0.25], ["Rh", "4e", 0, 0.569, 0.25], ["Rh", "4e", 0, 0.9318, 0.25], ["Si", "4e", 0, 0.7504, 0.25], ["Si", "8f", 0.0006, 0.3402, 0.5248], ["Si", "8f", 0.1264, 0.0435, 0.1113], ["Si", "8f", 0.128, 0.4555, 0.3889], ["Si", "8f", 0.2267, 0.159, 0.7528]], "relaxed_in": "r²SCAN", "starting_structure": "a calculated one from the Materials Project", "slab": {"atoms": 72, "thickness_A": 18.7, "surface_cell": {"a": 6.24, "b": 11.13, "gamma": 106.3}}}, "values": {"surface_energy_J_per_m2": 1.23, "ionisation_energy_eV": 4.36, "electron_affinity_eV": 4.23, "ionisation_energy_hse06_eV": 4.47, "electron_affinity_hse06_eV": 4.13, "gap_at_face_eV": 0.13, "tensile_surface_stress_averaged_over_directions_N_per_m": 0.4, "outer_atoms_move_out_from_slab_middle_A": {"Si": -0.23}}, "ground_state": {"method": "r²SCAN", "program": "dft", "energy_above_hull_meV_per_atom": 11, "magnetic_order": "none"}, "notes_on_the_results": {"notes": ["The band edges in HSE06 rest on its gap for the crystal, of 0.34 eV. In our tests on eight semiconductors of Ru or Ir, HSE06's gaps were 0.3 eV wider than measured on average, and r²SCAN's were the nearer in six.", "The cut breaks 15.0 Ba–Si (3.40 to 3.49 Å), 9.0 Rh–Si (2.40 to 2.45 Å) and 3.0 Si–Si (2.39 Å) bonds per nm², besides 4.5 Si–Si (2.80 to 2.81 Å) contacts, for the two new faces together.", "Another cut of this face gives 1.27 J/m²."]}, "run_times": {"this_property": ["The learned potential PET-OMat, first guess at the structure, which DFT may not use (24 atoms): 12 s on 4 vCPUs (AMD EPYC).", "The learned potential PET-OMat, screening and relaxations of candidate slabs, 3 runs (at most 128 atoms): from 2.2 min (1 face) to 8.3 min (15 faces) on 16 vCPUs (AMD EPYC), summing to 13 min.", "r²SCAN relaxation in a fixed cell, 17 runs (cell with vacuum): from 29 s (48 atoms, 9 k-points, 6 steps) to 2.7 min (96 atoms, 25 k-points, 6 steps) on 16 vCPUs (AMD EPYC), summing to 19 min.", "r²SCAN single point, 26 runs: from 13 s (48 atoms, 9 k-points, cell with vacuum) to 3.4 min (96 atoms, 49 k-points, cell with vacuum) on 16 vCPUs (AMD EPYC), summing to 27 min.", "HSE06 single point with band energies, 3 runs (24 atoms, 36 k-points): from 28 s (bands at 5 k-points) to 38 s (bands at 10 k-points) on 32 vCPUs (AMD EPYC), summing to 1.7 min.", "r²SCAN single point with band energies, 2 runs (24 atoms, bands at 1 k-point): 19 s (36 k-points) and 23 s (48 k-points) on 4 vCPUs (AMD EPYC).", "r²SCAN single point with band energies, 2 runs (72 atoms, bands at 17 k-points, cell with vacuum): 66 s (15 k-points) and 3.0 min (45 k-points) on 16 vCPUs (AMD EPYC).", "HSE06 single point, 6 runs (48 atoms, cell with vacuum): from 1.9 min (6 k-points) to 2.7 min (8 k-points) on 16 vCPUs (AMD EPYC), summing to 14 min.", "Together these used 22 vCPU-hours.", "These runs were for 7 cuts of its faces together."]}}